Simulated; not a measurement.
{"formula": "TlBr", "space_group": "Fm-3m", "property": "phonon spectrum", "method": {"name": "harmonic phonons by finite displacements in r²SCAN+rVV10", "program": "The DFT code for the forces and phonopy 4.13 for the interpolation, with our own scripts for the force constants and sums", "known_error": "In our tests of r²SCAN on insulators without moments, the highest optical frequency at Γ, without any longitudinal shift, was typically 1.3% from the measured one (91 crystals) and the entropy at 298 K 1.2% (62), with nine in ten within about 6 and 4%, but one soft polar mode was 30% too low."}, "notes": ["The force constants are from frozen waves at 11 distinct wavevectors, on a superlattice that is at least 22 Å across.", "The LO–TO splitting is from Born charges and ε∞ found by perturbation theory with r²SCAN.", "The optical frequencies at Γ are without the shift of the longitudinal modes.", "The sums over the modes are given whether or not the crystal survives to each temperature, and leave out anharmonicity and thermal expansion.", "An instability between the calculated wavevectors could be missed, as could a weak one to a uniform strain.", "The Debye temperature is that of a Debye spectrum with the same mean frequency, and can lie far from the usual one, which rests on the sound waves.", "The dispersion's lines are in the reciprocal axes of the conventional cell, and run from Γ up to the wave that doubles the primitive cell. A point with * is interpolated, which is least sure for the lowest branches, and can make a real mode imaginary. At ζ = 0 the longitudinal modes have their shift for that direction.", "The vibrations are calculated without spin–orbit coupling, which can shift them with such heavy atoms.", "The remaining notes are on the crystal's structure and ground state.", "A real form can lie above another if it is made at high pressure or temperature. DFT can also misrank two forms, as r²SCAN puts rutile above anatase, and hcp Co above bcc.", "Without spin–orbit coupling, the gap in r²SCAN+rVV10 of a halide of Tl or Pb is typically about 10% too narrow.", "With spin–orbit coupling a gap in r²SCAN+rVV10 is usually too narrow, so it needn't be nearer the real one than the gap without."], "caution": "Some of these results are doubtful; see the notes after them.", "values": {"has_imaginary_modes": null, "highest_frequency_cm-1": 115, "optical_frequencies_at_gamma_cm-1": [64, 64, 64], "highest_longitudinal_frequency_at_gamma_cm-1": 115, "frequencies_at_zone_boundary_cm-1": {"X": [9, 9, 13, 58, 62, 62], "L": [37, 37, 65, 80, 80, 101]}, "dispersion_cm-1": {"(ζ, 0, 0)": {"ζ = 0": [0, 0, 0, 64, 64, 115], "ζ = 1/4*": [5, 5, 33, 64, 64, 112], "ζ = 1/2": [9, 9, 52, 64, 64, 93], "ζ = 3/4*": [10, 10, 46, 63, 63, 70], "ζ = 1": [9, 9, 13, 58, 62, 62]}, "(ζ, ζ, 0)": {"ζ = 0": [0, 0, 0, 64, 64, 115], "ζ = 1/4": [9, 27, 37, 65, 73, 110], "ζ = 1/2": [15, 36, 58, 64, 79, 96], "ζ = 3/4": [16, 31, 42, 60, 70, 82], "ζ = 1": [9, 9, 13, 58, 62, 62]}, "(ζ, ζ, ζ)": {"ζ = 0": [0, 0, 0, 64, 64, 115], "ζ = 1/8*": [16, 16, 21, 67, 67, 113], "ζ = 1/4*": [28, 28, 41, 73, 73, 110], "ζ = 3/8*": [34, 34, 57, 78, 78, 106], "ζ = 1/2": [37, 37, 65, 80, 80, 101]}}, "density_of_states": {"bin_width_cm-1": 10, "percent_of_modes": [1, 9, 10, 16, 7, 7, 18, 17, 6, 6, 3, 1]}, "mean_frequency_cm-1": 55, "mean_frequency_by_element_cm-1": {"Tl": 41, "Br": 70}, "debye_temperature_of_the_mean_frequency_K": 106, "widest_gap_cm-1": 0, "zero_point_energy_meV_per_atom": 10.3, "vibrational_free_energy_meV_per_atom": {"50 K": 6, "100 K": -9, "200 K": -55, "298 K": -113, "600 K": -335, "1000 K": -691}, "vibrational_entropy_J_per_K_mol_atoms": {"50 K": 19.8, "100 K": 35.0, "200 K": 51.7, "298 K": 61.6, "600 K": 78.9, "1000 K": 91.7}, "isochoric_heat_capacity_J_per_K_mol_atoms": {"50 K": 19.8, "100 K": 23.4, "200 K": 24.5, "298 K": 24.8, "600 K": 24.9, "1000 K": 24.9}, "isochoric_specific_heat_at_298_K_J_per_g_K": 0.174, "mean_on_site_force_constant_N_per_m": {"Tl": 25, "Br": 25}, "rms_displacement_along_one_axis_at_298_K_Å": null, "rms_displacement_along_one_axis_at_0_K_Å": null}, "measured": ["Measured on TlBr (cubic, Pm-3m): Debye temperature 116 K (single crystal).", "Measured on TlBr (Pm-3m): Debye temperature 114 K (from elastic constants).", "Measured on TlBr (Pm-3m): Debye temperature 115 K (from elastic constants).", "Measured on TlBr (B2, Pm-3m): heat capacity 50.5 J/(mol K) (298.15 K).", "Measured on TlBr (cubic, Pm-3m): heat capacity 50.54 J/(mol K), or 25.27 J/(K·mol of atoms) (single crystal).", "Measured on TlBr (Pm-3m): heat capacity 12.07 cal/(mol K) (298.15 K).", "Measured on TlBr (Pm-3m): standard entropy 120.5 J/(mol K) (298.15 K).", "Measured on TlBr (Pm-3m): standard entropy 28.6 cal/(mol K) (298.15 K).", "Measured on TlBr (Pm-3m): standard entropy 28.8 cal/(mol K) (single crystal, 298 K).", "Measured on TlBr (Pm-3m): zone-centre LO phonon 101 cm⁻¹ (infrared reflectivity oscillator fit).", "Measured on TlBr (Pm-3m): zone-centre TO phonon 43 cm⁻¹ (infrared reflectivity oscillator fit)."], "structure": {"cell": {"a": 6.602}, "sites": [["Tl", "4a", 0, 0, 0], ["Br", "4b", 0.5, 0.5, 0.5]], "relaxed_in": "r²SCAN+rVV10", "starting_structure": "a calculated one from the Materials Project"}, "ground_state": {"method": "r²SCAN+rVV10", "program": "dft", "energy_above_hull_meV_per_atom": 34, "magnetic_order": "none"}, "notes_on_the_results": {"notes": ["The zone's boundary is listed only where a wave doubles the cell. The softest mode there has 63% of its kinetic energy on Tl and 37% on Br, and moves the atoms mostly across the wavevector. Br moves furthest.", "The spectrum has no gap wider than 6 cm⁻¹.", "A mode at Γ or on the zone's boundary is too soft, beside the calculation's noise, to be sure of its frequency or that it's real, so the displacements are unsettled and may be far off, and the sums at 50 to 200 K are less sure than the rest.", "The remaining notes are on the crystal's structure and ground state.", "The crystal lies 34 meV per atom above another structure of this formula, a measured one (COD 9008825) in space group Pm-3m."]}, "run_times": {"this_property": ["r²SCAN+rVV10 single point, 6 runs: from 3 s (2 atoms, 8×8×8 k-mesh) to 8 s (4 atoms, 256 k-points) on 4 vCPUs (AMD EPYC), summing to 34 s.", "r²SCAN+rVV10 single point, 11 runs: from 7 s to 19 s (both of those: 16 atoms, 64 k-points) on 16 vCPUs, summing to 1.8 min.", "r²SCAN DFPT permittivity and Born charges with their ground state (2 atoms, 6×6×6 k-mesh, further k-points of its own for the field's response): 6 s on 4 vCPUs (AMD EPYC).", "phonopy, phonon spectrum and thermal properties from given force constants (2 atoms): 1 s on 4 vCPUs (Intel Xeon).", "phonopy, phonon density of states from given force constants (2 atoms): 3 s on 4 vCPUs (Intel Xeon).", "phonopy, phonon dispersion from given force constants (2 atoms): 1 s on 4 vCPUs (Intel Xeon).", "Together these used 31 vCPU-minutes."]}}